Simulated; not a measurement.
{"stack_from_the_bottom_up": "Cu(111) | about 7.5 N atoms per nm² | Ru(0001)", "subject": "The electrical resistance and the adhesion of a join that holds foreign atoms, such as an etch, a precursor or the air leaves, as at the floor of a via in a chip's wiring.", "series": ["Cu(111) | about 7.5 N atoms per nm² | another conductor (what changes is that conductor, and with it the match of the lattices)", "Ru(0001) | about 7.5 N atoms per nm² | another conductor (what changes is that conductor, and with it the match of the lattices)", "About 7.5 foreign atoms per nm² between Cu(111) and Ru(0001) (what changes is their element)"], "method": {"structure": "Plane-wave PAW r²SCAN in our DFT code, at 0 K, with a smooth cutoff centred on 510 eV and no spin–orbit coupling. The slab has 130 atoms and 74 Å², with vacuum beyond it and a dipole correction. Its crystals share one plane lattice, at which each bulk was relaxed along the normal. Each lead's outer planes keep that bulk's spacing, and the upper ones move as one block. The rest was relaxed with 12 k-points in the plane and 0.2 eV of Gaussian smearing, without spin.", "search": "The learned potentials PET-MAD-XS and PET-MAD proposed forms, in 990 relaxations and short anneals. Those varied each crystal's translation and twin, the foreign atoms' places, and the number of each lead's atoms at its face (by whole formula units), which come from or go to its bulk. 3 of 4 independent searches ended within 0.01 J/m² of PET-MAD's lowest. r²SCAN relaxed 14 forms, and the lowest that kept both leads' crystals whole is given, whose start PET-MAD had put 0.02 J/m² over its own. The faces, their orientation and the repeat were chosen, and the foreign atoms were kept at the join and from forming a gas's molecules, so their loss wasn't tried.", "resistance": "Landauer transmission at zero bias between two semi-infinite perfect crystals, from plane-wave PAW DFT in our DFT code, in r²SCAN, PBEsol and LAK (the meta-GGA of Lebeda, Aschebrock and Kümmel), all on one structure. The junction's potential comes from a slab of 267 atoms, with about 15 Å or more of each crystal, k-points that span 38 Å or more, a Gaussian smearing of 0.1 eV and no search for lower electronic states. Each crystal's potential comes from a bulk run of its own. The plane waves fade out smoothly around 510 eV in r²SCAN, 480 eV in PBEsol and 570 eV in LAK. The conductance per area, G, is averaged over the electrons' energies at 300 K, with the atoms at rest, and is summed over 74 inequivalent k-points in r²SCAN, on a fixed mesh of 12×12. With G₁ and G₂ the perfect crystals' ballistic conductances, the specific resistance is 1/G − (1/G₁ + 1/G₂)/2, a formula that takes the arriving electrons' directions to be randomised. 1 fΩ m² is 10⁻¹⁵ Ω m².", "adhesion": "The work of separation is the least that was found for a cut at the join, with the foreign atoms free to take any place on either face, so a fast crack may need more. The leads' atoms only relax after each such move, though that can rebuild a face. None comes from or goes to the bulk on parting, so the faces keep any vacancies of the join. The potentials relaxed 699 partings, and r²SCAN their best 4. Those came from two independent searches, whose works agreed within 0.01 J/m². They tried other places for the foreign atoms only in cuts that ran among them or within about a plane of the nearest, though then from any depth, and only relaxed the other cuts. Each half keeps the stack's plane lattice, and was shaken and relaxed by r²SCAN, with no other search for reconstructions. The energies are single points with 24 k-points and 0.15 eV of smearing, extrapolated to none, each with a search for lower electronic states, which tries other magnetic orders in r²SCAN only. PBEsol and RPBE use r²SCAN's structures, scaled evenly to their own mean volume of the two leads."}, "checks_and_errors": {"resistance": "This method missed its lab check. On sharp joins of 27 pairs of elemental metals, the main method differed from the resistances measured in cold, mostly sputtered multilayers by a factor of 1.8 on average, with 16 too high, and several off by over threefold. A magnet counted by a quarter of the sum of its two spins' resistances. Without the 4 pairs that mix most in those samples the mean factor was 1.6. Where two pairs' measurements differ by over 75%, it ordered them rightly 83% of the time. Through a layer of h-BN it was many orders of magnitude under the one measurement, whose transferred sheet may not have been in clean contact. We found no usable measurement for a conducting liner, a residue or a compound's join. As a second code, SIESTA with TBtrans repeated 88 of our smaller junctions in PBEsol, on the same structures and by the same formula. Of those, 53 had a liner or residue, and 81 were drawn at random. It gave no result on 2 more. It hadn't finished 2 more. Our DFT code's whole resistance differed from SIESTA's by a median 1.9%, and by at most 17%.", "adhesion": "Works of adhesion missed our lab check, on 12 similar pairs, nearly all with Cu. Clean cells at 0 K differed from the measurements, most of which were made hot, by 99% of their size on average (10 too high).", "our_tests_of_these_stacks": "In 12 stacks, longer leads with refined k-points moved the resistance by under 4%, but by 9% through graphene. In eight, denser k-points moved the work by under 1%. The structure is far less sure. Nearly tied forms have differed twofold in resistance. In ten such joins a repeat of 1.6 to 2 times the area, with nearly the same amount, changed the resistance by a median 11% and by up to 33%. It changed the work by a median 11% and by up to 43%, except that the weakest join's doubled. Those changes include any misses of the searches. In 12 drawn at random, a search of twice the effort from another seed ended over 0.01 J/m² lower twice and higher twice, by up to 0.09 J/m² (about 4% of a typical work). ", "limits": "A join with foreign atoms is in the lowest form that was found with the conductors' faces free to rearrange, and not as a process would leave it. Leads of one conductor are aligned or twinned, so their clean join has no ordinary grain boundary and little or no resistance, whereas two conductors' has its own. The repeat is too small for wide islands. Semilocal functionals can make an oxide or a halide conduct too well."}, "layers_in_r²SCAN": {"lower Cu": {"crystal": "fcc", "surface_cells": 13, "principal_strains_in_the_plane_percent": [1.4, 1.4], "strain_along_the_normal_percent": -1.0}, "N": {"atoms": {"N": 5}, "atoms_per_nm2": 6.8, "range_of_their_heights_A": 0.16}, "upper Ru": {"crystal": "hcp", "surface_cells": 12, "principal_strains_in_the_plane_percent": [-1.3, -1.3], "strain_along_the_normal_percent": 0.7, "least_angle_between_its_closest_rows_and_those_of_the_crystal_below_deg": 16}, "atoms_added_to_the_lower_and_the_upper_lead's_perfect_face": [0, 0]}, "resistance": {"by_method": {"r²SCAN": {"specific_resistance_fOhm_m2": 1.13, "conductance_per_fOhm_m2": 0.5337, "perfect_crystal's_ballistic_conductance_per_fOhm_m2": {"lower Cu": 1.11, "upper Ru": 1.73}, "percent_of_channels_reflected": {"lower Cu": 51.9, "upper Ru": 69.2}, "percent_that_must_reflect_for_want_of_a_channel_at_the_same_wavevector_of_this_cell": {"lower Cu": 0.0, "upper Ru": 36.0}, "change_in_the_resistance_on_every_other_k_point_percent": -2.5}, "PBEsol": {"specific_resistance_fOhm_m2": 1.12, "conductance_per_fOhm_m2": 0.5382, "perfect_crystal's_ballistic_conductance_per_fOhm_m2": {"lower Cu": 1.11, "upper Ru": 1.72}, "percent_of_channels_reflected": {"lower Cu": 51.5, "upper Ru": 68.7}, "percent_that_must_reflect_for_want_of_a_channel_at_the_same_wavevector_of_this_cell": {"lower Cu": 0.0, "upper Ru": 35.0}, "change_in_the_resistance_on_every_other_k_point_percent": -1.9}, "LAK": {"specific_resistance_fOhm_m2": 1.16, "conductance_per_fOhm_m2": 0.5282, "perfect_crystal's_ballistic_conductance_per_fOhm_m2": {"lower Cu": 1.11, "upper Ru": 1.74}, "percent_of_channels_reflected": {"lower Cu": 52.5, "upper Ru": 69.6}, "percent_that_must_reflect_for_want_of_a_channel_at_the_same_wavevector_of_this_cell": {"lower Cu": 0.0, "upper Ru": 36.0}, "change_in_the_resistance_on_every_other_k_point_percent": -3.0}}, "range_across_methods_as_percent_of_their_mean": 3.5, "what_it_adds_to_a_via_of_10_by_10_nm_in_r²SCAN_ohm": 11.3}, "adhesion": {"the weakest cut": {"work_of_separation_J_m2": {"r²SCAN": 2.15, "PBEsol": 2.3, "RPBE": 1.29}, "N_atoms_on_each_half": {"lower": 0, "upper": 5}, "outer_layers_of_each_relaxed_half_ending_at_its_face": {"lower": "13 Cu / 13 Cu / 13 Cu", "upper": "12 Ru / 12 Ru / 5 N"}, "work_functions_of_the_parted_faces_in_r²SCAN_eV": {"lower half": 4.78, "upper half": 5.78}}}, "other_low_forms": [{"r²SCAN_energy_over_the_given_form_J_m2": 0.006, "r²SCAN_specific_resistance_fOhm_m2": 1.15}, {"r²SCAN_energy_over_the_given_form_J_m2": 0.014, "r²SCAN_specific_resistance_fOhm_m2": 1.12}], "with_copper_for_comparison": {"Cu(111) | about 7.5 N atoms per nm² | Cu(111)": {"specific_resistance_fOhm_m2": {"r²SCAN": 1.45, "PBEsol": 1.42, "LAK": 1.49}, "work_of_separation_J_m2": {"r²SCAN": 2.31, "PBEsol": 2.48, "RPBE": 1.54}, "notes": ["On parting, 9 Cu of the leads moved by over 1 Å (up to 2.1), and the work includes whatever that rebuilding gains."]}}, "bonds_and_charges_in_r²SCAN": {"N": {"its_atoms": {"N": {"atoms": 5, "mean_bader_charge_e": -1.08}}, "their_neighbours": {"N-N": {"shortest_A": 2.72}, "N-Cu": {"shortest_A": 1.86, "within_2.44_A": {"for_each_atom": 2.4, "mean_A": 2.05}}, "N-Ru": {"shortest_A": 1.91, "within_2.59_A": {"for_each_atom": 3.0, "mean_A": 1.97}}}, "the_leads'_atoms_that_it_touches_beyond_that_range": {"Cu": {"atoms": 12, "mean_bader_charge_e": 0.19}, "Ru": {"atoms": 12, "mean_bader_charge_e": 0.24}}}, "the leads' deeper relaxed planes": {"lower Cu": {"Cu": {"atoms": 26, "mean_bader_charge_e": 0.0}}, "upper Ru": {"Ru": {"atoms": 24, "mean_bader_charge_e": 0.01}}}, "net_bader_charge_e_per_nm2": {"N": -7.3}}, "notes": ["From the bottom up, the repeat's layers of atoms around the N are 13 Cu / 13 Cu / 5 N / 12 Ru / 12 Ru, with 2.1, 1.4, 1.2 and 2.2 Å between their mean heights. The plane there that the fewest bonds between the leads' atoms cross has 36% as many as in the lower crystal, counting a bond as fading from 2.72 to 3.04 Å."], "structure": {"about": "The relaxed slab. Its first 26 atoms and its next 24 are perfect crystal, which the lower and the upper lead continue.", "cell_A": [[9.2423, 0.0, 0.0], [-4.6212, 8.0041, 0.0], [0.0, 0.0, 33.0]], "atoms_A": [["Cu", 4.977, 4.105, 8.544], ["Cu", 4.266, 6.567, 8.544], ["Cu", 8.176, 1.026, 8.544], ["Cu", -1.777, 3.489, 8.544], ["Cu", -2.488, 5.952, 8.544], ["Cu", 1.422, 0.41, 8.544], ["Cu", 0.711, 2.873, 8.544], ["Cu", 0.0, 5.336, 8.544], ["Cu", -0.711, 7.799, 8.544], ["Cu", 3.199, 2.258, 8.544], ["Cu", 2.488, 4.72, 8.544], ["Cu", 1.777, 7.183, 8.544], ["Cu", 5.688, 1.642, 8.544], ["Cu", 3.91, 5.131, 6.5], ["Cu", 3.199, 7.594, 6.5], ["Cu", 7.109, 2.052, 6.5], ["Cu", 6.399, 4.515, 6.5], ["Cu", -3.555, 6.978, 6.5], ["Cu", 0.355, 1.437, 6.5], ["Cu", -0.355, 3.899, 6.5], ["Cu", -1.066, 6.362, 6.5], ["Cu", 2.844, 0.821, 6.5], ["Cu", 2.133, 3.284, 6.5], ["Cu", 1.422, 5.746, 6.5], ["Cu", 5.332, 0.205, 6.5], ["Cu", 4.621, 2.668, 6.5], ["Ru", -2.673, 5.23, 23.726], ["Ru", -0.362, 3.896, 23.726], ["Ru", 1.948, 2.562, 23.726], ["Ru", 4.259, 1.228, 23.726], ["Ru", 1.948, 7.898, 23.726], ["Ru", 4.259, 6.564, 23.726], ["Ru", 4.259, 3.896, 23.726], ["Ru", 6.569, 2.562, 23.726], ["Ru", -0.362, 1.228, 23.726], ["Ru", -2.673, 7.898, 23.726], ["Ru", -0.362, 6.564, 23.726], ["Ru", 1.948, 5.23, 23.726], ["Ru", -1.132, 5.23, 25.872], ["Ru", 1.178, 3.896, 25.872], ["Ru", 3.489, 2.562, 25.872], ["Ru", 5.799, 1.228, 25.872], ["Ru", 3.489, 7.898, 25.872], ["Ru", -3.443, 6.564, 25.872], ["Ru", 5.799, 3.896, 25.872], ["Ru", -1.132, 2.562, 25.872], ["Ru", 1.178, 1.228, 25.872], ["Ru", -1.132, 7.898, 25.872], ["Ru", 1.178, 6.564, 25.872], ["Ru", 3.489, 5.23, 25.872], ["Cu", 8.131, 1.024, 14.808], ["Cu", -1.834, 3.507, 14.763], ["Cu", -2.475, 5.974, 14.808], ["Cu", 1.309, 0.454, 14.512], ["Cu", 0.707, 2.811, 14.762], ["Cu", 0.037, 5.361, 14.761], ["Cu", -0.678, 7.754, 14.609], ["Cu", 3.136, 2.236, 14.608], ["Cu", 2.495, 4.682, 14.808], ["Cu", 1.778, 7.062, 14.513], ["Cu", 5.693, 1.692, 14.607], ["Cu", 5.064, 4.163, 14.509], ["Cu", 4.258, 6.561, 14.851], ["Cu", 7.114, 2.059, 12.659], ["Cu", 6.433, 4.518, 12.609], ["Cu", -3.57, 6.917, 12.65], ["Cu", 0.321, 1.463, 12.61], ["Cu", -0.362, 3.895, 12.656], ["Cu", -1.069, 6.343, 12.658], ["Cu", 2.837, 0.802, 12.578], ["Cu", 2.11, 3.283, 12.658], ["Cu", 1.401, 5.704, 12.609], ["Cu", 5.338, 0.208, 12.578], ["Cu", 4.6, 2.67, 12.577], ["Cu", 3.859, 5.161, 12.649], ["Cu", 3.244, 7.608, 12.65], ["Cu", 6.044, 3.072, 10.574], ["Cu", 5.317, 5.526, 10.584], ["Cu", -4.613, 7.995, 10.585], ["Cu", -0.721, 2.465, 10.584], ["Cu", -1.417, 4.921, 10.583], ["Cu", -2.141, 7.366, 10.585], ["Cu", 1.771, 1.847, 10.574], ["Cu", 1.057, 4.296, 10.583], ["Cu", 0.347, 6.764, 10.574], ["Cu", 4.26, 1.226, 10.556], ["Cu", 3.536, 3.701, 10.584], ["Cu", 2.835, 6.165, 10.584], ["Cu", 6.766, 0.616, 10.585], ["Ru", -1.149, 5.264, 17.261], ["Ru", 1.221, 3.896, 17.258], ["Ru", 3.464, 2.548, 17.293], ["Ru", 5.804, 1.259, 17.292], ["Ru", 3.553, 7.895, 17.294], ["Ru", -3.471, 6.515, 17.295], ["Ru", 5.837, 3.919, 17.246], ["Ru", -1.149, 2.528, 17.263], ["Ru", 1.144, 1.243, 17.247], ["Ru", -1.101, 7.881, 17.292], ["Ru", 1.185, 6.524, 17.246], ["Ru", 3.464, 5.281, 17.297], ["Ru", -2.669, 5.229, 19.385], ["Ru", -0.361, 3.896, 19.497], ["Ru", 1.937, 2.554, 19.372], ["Ru", 4.26, 1.228, 19.453], ["Ru", 1.953, 7.894, 19.496], ["Ru", 4.26, 6.564, 19.414], ["Ru", 4.262, 3.899, 19.496], ["Ru", 6.571, 2.577, 19.372], ["Ru", -0.36, 1.229, 19.387], ["Ru", -2.676, 7.899, 19.497], ["Ru", -0.347, 6.556, 19.372], ["Ru", 1.948, 5.231, 19.386], ["Ru", -1.129, 5.233, 21.589], ["Ru", 1.186, 3.895, 21.587], ["Ru", 3.486, 2.565, 21.596], ["Ru", 5.809, 1.232, 21.595], ["Ru", 3.491, 7.902, 21.595], ["Ru", -3.435, 6.563, 21.596], ["Ru", 5.808, 3.897, 21.607], ["Ru", -1.131, 2.56, 21.589], ["Ru", 1.18, 1.231, 21.61], ["Ru", -1.126, 7.891, 21.593], ["Ru", 1.181, 6.56, 21.61], ["Ru", 3.491, 5.226, 21.597], ["N", 4.194, 3.941, 16.144], ["N", 4.262, 1.23, 15.986], ["N", -0.36, 3.894, 16.073], ["N", 2.027, 7.936, 16.143], ["N", -2.671, 7.816, 16.142]]}, "run_times": ["r²SCAN relaxation of a bulk crystal, in our DFT code, 2 runs (1 to 2 atoms): 4 to 8 s each on 8 vCPUs (AMD EPYC).", "r²SCAN relaxation of the bulk crystals on their common plane lattice, in our DFT code (1 atoms): 30 s on 16 vCPUs (Intel Xeon).", "search for the stack's forms with the learned potentials PET-MAD-XS and PET-MAD, 4 runs (130 atoms): 1,490 to 3,553 s each on 16 vCPUs (AMD EPYC, Intel Xeon).", "r²SCAN relaxation of the stack, in our DFT code, 14 runs (127 to 130 atoms): 535 to 2,853 s each on 16 vCPUs (AMD EPYC, AMD EPYC 9R45, Intel Xeon, Intel Xeon 6975P-C).", "r²SCAN single point of a strained bulk crystal, in our DFT code (1 atoms): 19 s on 16 vCPUs (AMD EPYC).", "r²SCAN single point, in our DFT code, 3 runs (130 atoms): 82 to 91 s each on one H100.", "search for the weakest cut with the learned potentials PET-MAD-XS and PET-MAD, 2 runs (130 atoms): 194 to 279 s each on 16 vCPUs (AMD EPYC).", "r²SCAN relaxation of one of the parted halves, in our DFT code, 8 runs (64 to 66 atoms): 72 to 330 s each on 16 vCPUs (AMD EPYC, Intel Xeon, Intel Xeon 6975P-C, Intel Xeon Platinum 8488C).", "r²SCAN single point, in our DFT code, 2 runs (65 atoms): 1,195 to 2,137 s each on 16 vCPUs (Intel Xeon, Intel Xeon 6975P-C).", "PBEsol relaxation of a bulk crystal, in our DFT code, 2 runs (1 to 2 atoms): 6 to 10 s each on 8 vCPUs (AMD EPYC).", "PBEsol single point, in our DFT code, 2 runs (65 atoms): 335 to 1,043 s each on 16 vCPUs (AMD EPYC, Intel Xeon).", "RPBE relaxation of a bulk crystal, in our DFT code, 2 runs (1 to 2 atoms): 6 to 10 s each on 8 vCPUs (AMD EPYC).", "RPBE single point, in our DFT code, 2 runs (65 atoms): 545 to 755 s each on 16 vCPUs (Intel Xeon 6975P-C).", "PBEsol single point, in our DFT code (130 atoms): 43 s on one H100.", "RPBE single point, in our DFT code (130 atoms): 1,505 s on 32 vCPUs (AMD EPYC 9755).", "r²SCAN transmission in our DFT code, 3 runs (267 atoms): 195 to 198 s each on one H100.", "PBEsol transmission in our DFT code (267 atoms): 163 s on one H100.", "LAK transmission in our DFT code (267 atoms): 205 s on one H100."]}